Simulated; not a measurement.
{"formula": "CaNiSn", "space_group": "C2/m", "property": "Mössbauer parameters", "of": {"nucleus": "119Sn"}, "method": {"name": "r²SCAN", "program": "dft", "known_error": "In our tests its isomer shifts missed 27 measured ones by 0.12 mm/s on average, and its splittings were typically a quarter off, and too large for tin(II)."}, "notes": ["The parameters are for atoms at rest. Velocities are for the γ ray of 23.87 keV. The splitting has the sign of eQVzz, for the excited level's tabulated quadrupole moment Q of −132 mb (Stone, IAEA, INDC(NDS)-0833, 2021).", "The isomer shift is against CaSnO₃ or SnO₂, from the density at the nucleus by a straight line that is fitted to the measured shifts of 27 sites. How well it ranks similar crystals hasn't been tested.", "Spin–orbit coupling is left out, which can move the gradients at and beside Sn. In our tests it moved some heavy elements' by next to nothing, and Bi's in Bi₂Se₃ by over half.", "Where the asymmetry is near 1, the signs and Vzz's axis say little."], "caution": "The crystal's structure or ground state is in some doubt; see the notes after the results.", "structure": {"cell": {"a": 11.779, "b": 4.357, "c": 5.293, "beta": 101.58}, "sites": [["Ca", "4i", 0.1193, 0, 0.3195], ["Ni", "4i", 0.2055, 0, 0.8786], ["Sn", "4i", 0.4, 0, 0.1907]], "relaxed_in": "r²SCAN", "starting_structure": "a calculated one from the Alexandria database"}, "values": {"sites": {"Sn": {"isomer_shift_mm_per_s": 1.86, "quadrupole_splitting_mm_per_s": 1.75, "Vzz_1e21_V_per_m2": 18.4, "asymmetry": 0.99}}}, "ground_state": {"method": "r²SCAN", "program": "dft", "energy_above_hull_meV_per_atom": 14, "magnetic_order": "none"}, "notes_on_the_results": {"notes": ["At Sn the asymmetry is so near 1 that the quadrupole splitting and Vzz have no sign.", "By Löwdin's projections, Sn's valence shell holds 1.47 s and 3.20 p electrons, of which the p orbital along the axis of Vzz holds 1.18 electrons, and the two across it 1.01 each on average. These counts move charge from anions to cations, so they compare only between sites with like neighbours, and to about 0.03 electron. In our tests an imbalance of under 0.2 electron followed the gradient poorly. In a few test crystals an s electron was worth about +3.6 mm/s of shift, and a p electron −0.4.", "The remaining notes are on the crystal's structure and ground state.", "Another structure of this formula, one built by analogy with a form of CaPdSn, in space group Pnma, lies 10 meV per atom below the crystal."]}, "run_times": {"this_property": ["r²SCAN single point with electric field gradients, 2 runs (6 atoms): 17 s (1,536 k-points) and 37 s (3,120 k-points) on 16 vCPUs (Intel Xeon).", "r²SCAN single point (6 atoms, 720 k-points): 30 s on 4 vCPUs (Intel Xeon).", "Together these used 16 vCPU-minutes."]}}